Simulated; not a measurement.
{"formula": "UIr2Si2", "space_group": "I4/mmm", "property": "plasma frequency and Fermi velocity", "method": {"name": "r²SCAN", "program": "The DFT code and BoltzTraP2 26.3.1", "known_error": "In our tests on 28 metals, its plasma frequencies missed the measured ones by 13% in the median and were mostly too high, most of all in the magnets Fe and FeSn, at 1.7 and 2.6 times the measured."}, "notes": ["BoltzTraP2 interpolated the bands from 315 irreducible k-points. The sums over the Fermi surface are at 300 K, without spin–orbit coupling. The plasma frequency is Drude's, unscreened. All electrons are taken to have one mean free path λ, which isn't calculated. Correlations that make electrons heavier are left out.", "In reality an actinide's 5f bands are much changed by spin–orbit coupling and by correlation, which are left out, so these figures are only a rough guide wherever those bands reach the Fermi level.", "These are the figures of the magnetic order that is given, and can change much with that order.", "The remaining notes are on the crystal's structure and ground state.", "A partly filled 5f shell has several states in r²SCAN, and a calculation can end in one that is up to 0.1 eV per atom above the lowest, with another gap and another ranking of the magnetic orders. In our tests, r²SCAN's volumes for metals with moments on uranium ran from 4% too small to 7% too large.", "DFT can miss strong correlation in the 5f bands of uranium, so the real states at the Fermi level may be quite different.", "r²SCAN can give a metal moments that are too large, or that the real one lacks, and can choose the wrong order."], "caution": "The crystal's structure or ground state is in some doubt; see the notes after the results.", "structure": {"cell": {"a": 4.065, "c": 9.998}, "sites": [["U", "2a", 0, 0, 0], ["Ir", "4d", 0, 0.5, 0.25], ["Si", "4e", 0, 0, 0.3803]], "relaxed_in": "r²SCAN", "starting_structure": "a calculated one from the Materials Project"}, "values": {"plasma_frequency_eV": 2.52, "rms_fermi_velocity_1e5_m_per_s": 3.28, "resistivity_times_mean_free_path_1e-16_ohm_m2": 26.9, "lowest_plasma_frequency_eV": 1.54, "highest_plasma_frequency_eV": 2.89, "resistivity_times_mean_free_path_along_best_axis_1e-16_ohm_m2": 20.9, "resistivity_times_mean_free_path_along_worst_axis_1e-16_ohm_m2": 63.4}, "ground_state": {"method": "r²SCAN", "program": "dft", "energy_above_hull_meV_per_atom": 0, "magnetic_order": "antiferromagnetic"}, "notes_on_the_results": {"notes": ["The plasma frequency is 2.89 eV in the ab plane and 1.54 along c, with a root mean square of 2.52. On their own k-mesh, these sums have 0.37 states per eV and atom at the Fermi level.", "The resistivity times λ is 20.9 × 10⁻¹⁶ Ω m² in the ab plane and 63.4 along c, with a harmonic mean of 26.9.", "The remaining notes are on the crystal's structure and ground state.", "The ground state's moments on uranium are the spins alone, without the orbital moments that spin–orbit coupling brings. The real moments on uranium, and their order, may be quite different, and in many such metals they vanish."]}, "run_times": {"this_property": ["r²SCAN single point with band energies, 5 runs (10 atoms, 576 k-points, spin-polarised): from 22 s (bands at 56 k-points) to 58 s (bands at 320 k-points) on 16 vCPUs (AMD EPYC), summing to 3.7 min.", "BoltzTraP2, band interpolation and Boltzmann transport, 3 runs (10 atoms, 8 bands): from 4 s (56 irreducible k-points) to 5 s (315 irreducible k-points) on 4 vCPUs (AMD EPYC), summing to 13 s.", "Together these used 61 vCPU-minutes."]}}